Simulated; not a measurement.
{"formula": "Co5IrTe12", "space_group": "C2/m", "property": "orbital make-up of the electronic states", "method": {"name": "r²SCAN+rVV10, with Löwdin's projections of the states", "program": "our DFT code", "known_error": "In our tests on 61 crystals, our DFT code and VASP agreed within 0.05 eV on a centre and 1 point on a share nine times in ten, but another choice of orbitals often changes a share by 10 to 60% of itself, and typically moves a centre by 0.1 eV, or by 0.3 for an early metal's d and 0.7 for a metal's p."}, "notes": ["Our DFT code projects the states on free atoms' orbitals, made orthogonal by Löwdin's method, and our own script averages over energy, so counts and shares are approximate.", "A shell's centre is the mean energy of the middle 80% of its filled states, over all its element's atoms, and its marks are the means around their 10% and 90% points. Its count includes its share of the bonds, so a formally empty shell has one too.", "Energies are from the Fermi level, and states are counted down to −12 eV, or −17 for Te 5s and Te 5p. A shell may have gaps between its marks, so its centre is a mean and needn't be a level. Weight in a distant band can pull a mark far out, and the centre too.", "Densities of states are of both spins, and are converged to about 5%, except beside narrow peaks and in dips. Those at the Fermi level are averaged over about 0.1 eV, so beside a steep edge they take in its tail.", "The rest of the states lies in shells that aren't named, such as most elements' outer s, or in no orbital, as between the atoms. Most metals' empty p shells aren't projected on, so their neighbours' counts and shares take in part of that weight.", "These states are calculated without spin–orbit coupling, which would split Ir 5d and Te 5p."], "values": {"filled_shells": {"Co 3d": {"electrons_per_atom": 8.0, "centre_eV": -1.59, "lower_mark_eV": -3.5, "upper_mark_eV": -0.6}, "Ir 5d": {"electrons_per_atom": 8.1, "centre_eV": -2.89, "lower_mark_eV": -5.4, "upper_mark_eV": -0.9}, "Te 5s": {"electrons_per_atom": 1.9, "centre_eV": -11.48, "lower_mark_eV": -12.9, "upper_mark_eV": -7.6}, "Te 5p": {"electrons_per_atom": 4.1, "centre_eV": -3.27, "lower_mark_eV": -5.6, "upper_mark_eV": -0.8}}, "states_at_the_fermi_level_per_eV_per_atom": 0.45, "mean_states_per_eV_per_atom_in_ranges_from_the_fermi_level": {"−1.5 to 0 eV": 1.32, "−0.3 to 0 eV": 0.54, "0 to 0.3 eV": 0.4, "0 to 1.5 eV": 0.4}, "shares_at_the_fermi_level_percent": {"Te 5p": 56, "Co 3d": 34, "Ir 5d": 5, "Te 5s": 2, "the rest": 3}, "states_at_the_fermi_level_per_eV_per_atom_of_its_element": {"Co 3d": 0.55, "Ir 5d": 0.37, "Te 5s": 0.01, "Te 5p": 0.38}}, "structure": {"cell": {"a": 6.486, "b": 11.212, "c": 11.79, "beta": 100.58}, "sites": [["Co", "2a", 0, 0, 0], ["Co", "4g", 0, 0.3324, 0], ["Co", "4h", 0, 0.1668, 0.5], ["Ir", "2d", 0, 0.5, 0.5], ["Te", "4i", 0.1145, 0, 0.3804], ["Te", "4i", 0.2951, 0, 0.8853], ["Te", "8j", 0.1333, 0.3272, 0.3803], ["Te", "8j", 0.2059, 0.1664, 0.1155]], "relaxed_in": "r²SCAN+rVV10", "starting_structure": "a calculated one from the Alexandria database"}, "ground_state": {"method": "r²SCAN+rVV10", "program": "our DFT code", "energy_above_hull_meV_per_atom": 45, "magnetic_order": "none"}, "notes_on_the_results": {"notes": ["Within 1.5 eV of the Fermi level the density of states, per eV and atom and averaged over about 0.1 eV, is highest (2.51) at −1.10 eV. It stays above half of that from −1.33 to −0.58 eV. Within 1.5 eV of the Fermi level it is lowest (0.25) at +0.75 eV."]}, "run_times": {"this_property": ["Our DFT code, r²SCAN+rVV10 single point with density of states (18 atoms, 147 k-points, 864-point k-mesh for the density of states): 97 s on 16 vCPUs (AMD EPYC)."]}}